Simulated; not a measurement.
{"formula": "IrCuGe4", "space_group": "I4/mcm", "property": "optical response and colour of a metal", "method": {"name": "r²SCAN", "program": "dft", "known_error": "In our tests on 21 metals, its reflectance near 633 nm missed the measured one by 4 percentage points in the median, but by 19 to 28 in copper, TiN and AuAl₂, and in an earlier test by 38 in VN."}, "notes": ["The spectrum is that of independent particles, without local fields or spin–orbit coupling. The free electrons' damping isn't calculated, but taken as 0.1 eV. The transitions between bands are smeared by 0.1 eV, and their lifetimes, which would smooth peaks and dips, are left out.", "A reflectance is a flat surface's at normal incidence, and the colour is that of its mirror reflection in daylight. They and ε are means over polarisations. The film is free-standing and has that mean ε, and the sunlight is AM1.5G. The sphere is far smaller than the wavelength, and a value for a range is a mean over photon energy.", "The lowest plasmon is taken as the first energy at which ε₁ rises through zero with an ε₂ under 2, or under 5 if that zero is sharp. The strongest peak of energy loss can lie far higher. Over 8 eV ε₁ often grazes zero, so the plasmon can be many eV wide, and another zero could have counted. Its energy hasn't been tested against measurement."], "structure": {"cell": {"a": 6.077, "c": 10.308}, "sites": [["Ir", "4a", 0, 0, 0.25], ["Cu", "4c", 0, 0, 0], ["Ge", "16l", 0.1482, 0.6482, 0.1308]], "relaxed_in": "r²SCAN", "starting_structure": "a calculated one from the Alexandria database"}, "values": {"unscreened_plasma_energy_of_free_electrons_eV": 2.76, "least_unscreened_plasma_energy_over_polarisations_eV": 1.85, "polarisation_of_plasmon_and_onset": "along c", "lowest_plasmon_eV": 17.96, "interband_onset_eV": null, "reflectance_percent": {"450 nm": 57, "550 nm": 56, "633 nm": 58, "650 nm": 58}, "permittivity_at_633_nm": {"ε1": 10, "ε2": 33}, "interband_ε2": {"0.5 eV": 23, "0.75 eV": 31, "1 eV": 35, "1.25 eV": 31, "1.5 eV": 32, "2 eV": 32, "3 eV": 22, "5 eV": 14}, "colour_CIELAB": {"L*": 80, "a*": 1, "b*": 0, "C*": 1}, "sunlight_absorbed_by_an_opaque_piece_percent": 43, "daylight_through_a_10_nm_film_percent": 15, "width_of_hyperbolic_range_eV": 0.0, "absorption_of_a_small_sphere_in_water_um2_per_um3": {"400 to 700 nm": 9.2, "700 to 1350 nm": 3.0}, "mean_interband_ε2_from_800_to_2500_nm": 31}, "ground_state": {"method": "r²SCAN", "program": "dft", "energy_above_hull_meV_per_atom": 111, "magnetic_order": "none"}, "notes_on_the_results": {"notes": ["The free electrons' plasma energy is 2.76 eV (1.8 across c and 4.0 along c). The plasmon is given for light polarised along c, where the crystal conducts best. That polarisation's ε₁ first rises through zero at 0.61 eV, but with an ε₂ of 40 that is too damped to count as a plasmon. The lowest zero that is sharp, or has little loss, is the plasmon at 17.96 eV.", "Up to 8 eV, the mean ε₂ of the transitions between bands has a local peak of 35 at 1.0 eV. For light polarised along c, the ε₂ of the transitions between bands is already over 1 at 0.3 eV, the lowest energy that is looked at, so no onset is given. A clear window, in which it stays under 1 just above the plasmon, is looked for only where the plasmon lies under 5 eV.", "At 633 nm, depending on the polarisation, it reflects 57% across c and 61% along c, a contrast of 4 points.", "The absorption of a small sphere of it in water has no strong, clear peak between 0.5 and 5 eV, but rises to 40 μm² per μm³ by 5 eV. The sphere's plasmon needs ε₁ near −3.5 and a small ε₂.", "From 2.48 eV to 3.42 eV, ε₁ is negative for one polarisation and positive for another, and that is the widest of several such stretches. But to count as hyperbolic it has to be larger in size than ε₂ in both, and no such range is 0.05 eV wide. Within that stretch it comes nearest at 2.67 eV, where ε is 6.0 + 26i across c and −5.6 + 24i along c."]}, "run_times": {"this_property": ["r²SCAN single point with independent-particle optics (12 atoms, 7×7×7 k-mesh, 161 bands, k·p interpolation between the k-points): 2.6 min on 4 vCPUs (Intel Xeon)."]}}